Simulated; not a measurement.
{"formula": "Cr3GeC", "space_group": "Cmcm", "property": "Bader charges", "method": {"name": "r²SCAN, with Bader's analysis of the density", "program": "our DFT code", "known_error": "In our tests on over 100 crystals, our DFT code's and VASP's mean charges of an element differed by 0.01 e in the median, and by about 0.3 e at most, in perchlorates, where our DFT code's match a calculation with all the electrons."}, "notes": ["A Bader charge is not an oxidation state: in a salt it's usually smaller, and in an alloy it also counts how the atoms share the space.", "Our own script averages the atoms' charges, and gives any maximum of the density on a bond between two like atoms of a non-metal or metalloid to those atoms.", "Electrons between the atoms, as in an electride, count as an atom's unless the density has a maximum there.", "The remaining notes are on the crystal's structure and ground state.", "r²SCAN can give a metal moments that are too large, or that the real one lacks, and can choose the wrong order."], "structure": {"cell": {"a": 2.879, "b": 10.411, "c": 7.876}, "sites": [["Cr", "4c", 0, 0.0318, 0.25], ["Cr", "8f", 0, 0.3734, 0.0465], ["Ge", "4c", 0, 0.739, 0.25], ["C", "4a", 0, 0, 0]], "relaxed_in": "r²SCAN", "starting_structure": "a calculated one from the Materials Project"}, "values": {"mean_charges_e": {"Cr": 0.84, "Ge": -0.91, "C": -1.62}, "mean_basin_volumes_Å3": {"Cr": 10.4, "Ge": 17.9, "C": 9.9}}, "ground_state": {"method": "r²SCAN", "program": "our DFT code", "energy_above_hull_meV_per_atom": 0, "magnetic_order": "antiferromagnetic"}, "run_times": {"this_property": ["Our DFT code, r²SCAN single point with Bader charges (20 atoms, 390 k-points, spin-polarised): 48 s on 16 vCPUs (Intel Xeon)."]}}